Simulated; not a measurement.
{"series": "Exchange of OtBu in Si(OtBu)4 with a co-reactant, in the gas", "what_changes": "the co-reactant", "about": "These values are gathered from the members' own records, and the series may have further members that aren't given here. A pair of members is compared in the methods that have both. The methods disagree on it if two put it in opposite orders, each by more than any stated margin, and it's otherwise too close to tell if one is within that margin. Signs are counted likewise. A percentage is null where the mean size is within the margin. Agreement between methods doesn't show that they're right.", "quantities": [{"quantity": "the reaction's enthalpy at 298 K, in kJ/mol", "methods_and_checks": ["Single points, in Gaussian bases, on PBE0-D3(BJ) structures, with shared vibrational and spin–orbit terms. CCSD(T) is in a triple-zeta basis, with MP2's correction to quadruple zeta. A member may never have been made. The check that follows covers only the members that are marked as within it. On 30 measured exchange enthalpies (nearly all the mean, per ligand, of replacing all of a centre's halides, methyls or hydrides with HF or water), ωB97M-V is off by a mean of 5 kJ/mol (11%), and passes the marks that were set beforehand."], "members": [{"member": "HF, which leaves F on the centre and gives H–OtBu", "ωB97M-V": -30.1, "PBE0-D3(BJ)": -32.1, "r²SCAN-D4": -38.6, "ωB97M(2)": -32.3}, {"member": "NH3, which leaves NH2 on the centre and gives H–OtBu", "ωB97M-V": 61.0, "PBE0-D3(BJ)": 54.7, "r²SCAN-D4": 58.4, "ωB97M(2)": 58.6}, {"member": "H2O, which leaves OH on the centre and gives H–OtBu", "ωB97M-V": 11.8, "PBE0-D3(BJ)": 8.2, "r²SCAN-D4": 6.3, "ωB97M(2)": 9.0}, {"member": "H2S, which leaves SH on the centre and gives H–OtBu", "ωB97M-V": 68.3, "PBE0-D3(BJ)": 54.3, "r²SCAN-D4": 63.0, "ωB97M(2)": 64.2}], "agreement": {"margin": 4.0, "all methods": {"on_each_member's_sign": {"agree": 4, "disagree": 0}, "on_each_pair's_order": {"agree": 5, "disagree": 0, "too_close_to_tell": 1}}, "PBE0-D3(BJ) against ωB97M-V": {"on_each_member's_sign": {"agree": 4, "disagree": 0}, "on_each_pair's_order": {"agree": 5, "disagree": 0, "too_close_to_tell": 1}, "mean_difference": -6.47, "mean_absolute_difference_as_percent_of_the_mean_size": 15.1, "mean_absolute_difference_in_changes_between_members_as_percent_of_their_mean_size": 11.2}, "r²SCAN-D4 against ωB97M-V": {"on_each_member's_sign": {"agree": 4, "disagree": 0}, "on_each_pair's_order": {"agree": 6, "disagree": 0}, "mean_difference": -5.47, "mean_absolute_difference_as_percent_of_the_mean_size": 12.8, "mean_absolute_difference_in_changes_between_members_as_percent_of_their_mean_size": 5.2}, "ωB97M(2) against ωB97M-V": {"on_each_member's_sign": {"agree": 4, "disagree": 0}, "on_each_pair's_order": {"agree": 6, "disagree": 0}, "mean_difference": -2.87, "mean_absolute_difference_as_percent_of_the_mean_size": 6.7, "mean_absolute_difference_in_changes_between_members_as_percent_of_their_mean_size": 1.8}}}, {"quantity": "the saddle point's enthalpy over the separate reactants at 298 K, in kJ/mol", "methods_and_checks": ["Single points, in Gaussian bases, on PBE0-D3(BJ) structures, with shared vibrational and spin–orbit terms. CCSD(T) is in a triple-zeta basis, with MP2's correction to quadruple zeta. A member may never have been made. The check that follows covers only the members that are marked as within it. A check on 9 measured activation energies (of β-hydride elimination from alkyls of B, Al and Ga, and of the decay of SiH4, Si2H6 and GeH4) missed its marks, as only 5 gave a saddle in PBE0. With ωB97M-V added for such saddles, 9 of the same cases give one, and ωB97M-V is off by a mean of 10 kJ/mol (6.3%), and most on Si2H6, whose saddle lies under its products. Its changes between like molecules are 83% off, and too few are clear for a verdict. Any complex of the two reactants isn't calculated here. Where a Lewis acid meets a base such as NH3 or H2O, the barrier from their complex can be higher by 100 kJ/mol or more."], "members": [{"member": "HF, which leaves F on the centre and gives H–OtBu", "ωB97M-V": 74.2, "PBE0-D3(BJ)": 76.4, "r²SCAN-D4": 66.5, "ωB97M(2)": 80.5}, {"member": "NH3, which leaves NH2 on the centre and gives H–OtBu", "ωB97M-V": 164.3, "PBE0-D3(BJ)": 154.2, "r²SCAN-D4": 155.1, "ωB97M(2)": 167.2}, {"member": "H2O, which leaves OH on the centre and gives H–OtBu", "ωB97M-V": 125.3, "PBE0-D3(BJ)": 122.2, "r²SCAN-D4": 117.8, "ωB97M(2)": 129.9}, {"member": "H2S, which leaves SH on the centre and gives H–OtBu", "note": "PBE0-D3(BJ) gave no saddle here that could be followed down to both sides, so for this barrier the structures and vibrations of the saddle and the reactants are ωB97M-V's.", "ωB97M-V": 166.6, "PBE0-D3(BJ)": 156.4, "r²SCAN-D4": 161.8, "ωB97M(2)": 171.3}], "agreement": {"margin": 4.0, "all methods": {"on_each_member's_sign": {"agree": 4, "disagree": 0}, "on_each_pair's_order": {"agree": 5, "disagree": 0, "too_close_to_tell": 1}}, "PBE0-D3(BJ) against ωB97M-V": {"on_each_member's_sign": {"agree": 4, "disagree": 0}, "on_each_pair's_order": {"agree": 5, "disagree": 0, "too_close_to_tell": 1}, "mean_difference": -5.3, "mean_absolute_difference_as_percent_of_the_mean_size": 4.8, "mean_absolute_difference_in_changes_between_members_as_percent_of_their_mean_size": 14.0}, "r²SCAN-D4 against ωB97M-V": {"on_each_member's_sign": {"agree": 4, "disagree": 0}, "on_each_pair's_order": {"agree": 5, "disagree": 0, "too_close_to_tell": 1}, "mean_difference": -7.3, "mean_absolute_difference_as_percent_of_the_mean_size": 5.5, "mean_absolute_difference_in_changes_between_members_as_percent_of_their_mean_size": 4.2}, "ωB97M(2) against ωB97M-V": {"on_each_member's_sign": {"agree": 4, "disagree": 0}, "on_each_pair's_order": {"agree": 5, "disagree": 0, "too_close_to_tell": 1}, "mean_difference": 4.62, "mean_absolute_difference_as_percent_of_the_mean_size": 3.5, "mean_absolute_difference_in_changes_between_members_as_percent_of_their_mean_size": 3.3}}}]}